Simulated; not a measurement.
{"title": "HF breaking the last Sn–O back bond of (*O)SnF₃, with H₂O as the proton's relay, on α-cristobalite SiO₂(101) with 4.9 single silanols per nm² (after 2 HF)", "sort": "cleavage of the last back bond", "process": "chemical etching, by neutral molecules or atoms in a vacuum, with no ions, light or solvent", "equation": "(*O)SnF₃ + HF(g) + H₂O(g) → *OH + H₂O(g) + SnF₄(g)", "notation": "A star marks an atom that is bound to the rest of the solid, a dot a dangling bond, and (g) one molecule or atom in the gas.", "surface": "α-cristobalite SiO₂(101) with 4.9 single silanols per nm². Sn took the place of the reacting Si atom. On the reacting Sn atom, F took the place of OH. The surface had already been through (*O)₃SnF + HF(g) → (*O)₂SnF₂···*OH. Then came (*O)₂SnF₂ + HF(g) → (*O)SnF₃···*OH. Each earlier step gave the lowest such product that a search found, whatever its barrier. The reacting atom also has a dative bond to *OH, which the step's equation leaves out. The reacting atom also has a dative bond to *OH, which the step's equation leaves out.", "molecules": ["HF, hydrogen fluoride", "H₂O, water"], "series": [{"series": "A molecule breaks one of a surface atom's bonds (the etchant: HF; the surface: α-cristobalite SiO₂(101) with 4.9 single silanols per nm²; the site: 1; the bond: to *O (a back bond); the atom's end groups: F₃; the atom's bonds to the solid: 1; the earlier steps: 2 × HF; the reacting element: Sn)", "what_changes": "the proton's relay", "here": "H₂O"}, {"series": "A molecule breaks one of a surface atom's bonds (the etchant: HF; the proton's relay: H₂O; the surface: α-cristobalite SiO₂(101) with 4.9 single silanols per nm²; the site: 1; the bond: to *O (a back bond); the atom's end groups: F₃; the atom's bonds to the solid: 1; the earlier steps: 2 × HF)", "what_changes": "the reacting element", "here": "Sn"}, {"series": "A molecule breaks one of a surface atom's bonds (the etchant: HF; the proton's relay: H₂O; the surface: α-cristobalite SiO₂(101) with 4.9 single silanols per nm²; the site: 1; the atom's end groups at first: F; the reacting element: Sn; the kind of bond: one to the solid; the earlier steps' gas: HF)", "what_changes": "the number of earlier steps on that atom", "here": "2, (*O)SnF₃, bond to *O (a back bond)"}], "method": {"slab": "The slab was cut from the bulk crystal, with two sheets of tetrahedra. Its lowest layers are held at the bulk's places, and their cut bonds are capped with H. Its top was annealed with the learned potential PET-MAD-S 1.6, and r²SCAN+rVV10 then chose among several forms. For this record DFT relaxed all but the 40 held atoms of the slab's 115 (SnSi₃₁H₁₇O₆₃F₃), in a periodic cell of 12.86 by 12.86 Å at 99° (1.63 nm²) that is 25 Å high. The cell's sides and the held atoms' places were set beforehand, with our DFT code, another plane-wave PAW code.", "dft": "Plane-wave PAW DFT in VASP 6.6.1, with a cutoff of 500 eV, the Γ point alone, Gaussian smearing of 0.01 eV and a dipole correction. Each gas is one molecule in a box, at the same cutoff. The PAW datasets are VASP's F_GW_new, H_GW, O_GW_new, Si and Sn_d, whose projectors are applied in real space on slabs. Structures were converged on r²SCAN+rVV10's own forces, to 0.03 eV/Å unless a doubt says otherwise, by our optimiser, in which a learned potential only chooses the next point. Each energy is then a single point from a fresh start, with its total moment held at a whole number. Where a closed shell on a slab had orbitals that polarise easily, or a narrow gap, a start with opposed moments was tried too, and a triplet if that won, if the gap was narrow or, in r²SCAN+rVV10, if one atom had filled and empty levels close together. A molecule with a small gap was tried at other total moments. Other methods began from r²SCAN+rVV10's moments, and on a slab kept an open shell's total. The lowest state is given, and that search can miss a lower one. The values in HSE06-D3(BJ), rev-vdW-DF2 and RPBE are such single points on r²SCAN+rVV10's structures, and not those methods' own minima or saddles. RPBE has no dispersion term, so can put a state that dispersion binds, as it does a large adsorbed molecule, far too high. Short launches in RPBE start each run, seed its spins, and print the charges of r²SCAN+rVV10's orbitals, which they then hold still. Their energies and forces, of which VASP can warn, aren't used. HSE06's exact exchange is on VASP's coarser grid (PRECFOCK = Fast), which by an estimate puts about 1% of such cases off by 0.02 to 0.05 eV, or over 10% of a small value.", "search": "Paths were searched with the potential PET-MAD (PET-MAD-S 1.6, learned from r²SCAN without spin), with D3(BJ) added. From 1 choice of reacting atoms it relaxed 171 poses with the bonds half made, tried to climb from 23 of them to saddles, and drove the bonds from 16 other starts, and found 9 paths, repeats included. 3 of the lowest paths were then tried in DFT. The record gives one that runs downhill from the gas if there is one, and otherwise the lowest, preferring those without side reactions. Each saddle has a negative curvature in DFT, and was followed down on both sides. A lower path, or another reaction altogether, may exist. Any barrier between the gas and the path's start wasn't searched for in DFT. Beside those counts, a second search from 36 new starts, with another learned potential, offered DFT one further path. The lowest product was also sought by a second search, from new starts. Adsorbed forms were then sought again, by 234 relaxations on PET-MAD, this time also keeping those in which a proton passes to a base. DFT relaxed 1 of the new forms.", "clusters": "A value “on a cluster” is the slab's in HSE06-D3(BJ), plus the named method's less HSE06-D3(BJ)'s on H14F4O4Si3Sn, which is cut from each structure around the reacting atoms, with H on its 9 cut bonds. A gas is its own cluster. Those runs are PySCF's, all-electron and scalar-relativistic (X2C), with density fitting and no counterpoise correction. The functionals are in x2c-TZVPPall with added diffuse functions, and the VV10 and rVV10 terms are evaluated on densities that were converged without them. Whatever the cluster leaves out, such as most of a molecule's binding by dispersion, stays the hybrid's. As a test of the cut, the change from r²SCAN+rVV10 to HSE06-D3(BJ) in the reaction energy differs by 0.04 eV between cluster and slab, or 3% of that value. In six steps of deposition, ωB97M-V's values on a cluster lay a mean 0.07 eV (6%) from its values on the whole slab in our DFT code, mostly binding more, and 0.19 eV (25%) for one adsorption.", "zero_point_terms": "They are harmonic, from the vibrations of 17 atoms at and around the reacting bonds, with all the others held. DFT's are from central differences of 0.03 Å, which soften the turning of an X–H, so that a free H₂'s or HF's reads up to about 200i cm⁻¹. "}, "known_errors": ["Where 17 saddles from the same search were set against experiments, mostly for small molecules on silicon and metals, r²SCAN+rVV10's energy from the gas was off by 0.38 eV on average (70% of their mean size), and too low in 16. Against seven measured activation energies of eliminations from silanes, halodisilanes and germanes in the gas, r²SCAN+rVV10 with zero-point terms was off by 0.18 eV on average (8%), and missed our mark on the changes between like reactions (0.28 eV off, or about 100% of their mean size). On those molecules ωB97M-V (7%) and CCSD(T) (5%) met our marks. The highest step of one atom's removal didn't predict the measured activation energies of eight whole etches of Si and SiO₂, and missed our mark. Three of those, all by halogens or their atoms, had a stage for which no path to a stable product was found, and the other five were off by 0.8 eV on average (about 80%). These checks, and any counts of repeated searches, are from calculations in our DFT code, another code. The quickest 26 of 28 steps that were searched afresh in both codes had the same sort of outcome, though in one a search found only a part of the path. Their r²SCAN+rVV10 barriers and other energies differed by a mean 0.018 eV (under 2%), and by at most 0.05 eV but for two reaction energies (0.13 and 0.28 eV), whose searches probably found different products. The other 2 weren't compared.", "In a random 44 steps with a whole barrier, a harder search from another seed moved that by a mean 0.04 eV (3%), and lowered no highest saddle by over 0.05 eV, but in two it found only a barrier 0.3 or 0.5 eV (5 or 48%) higher. Of eight with a partial or stray path, it lowered one by 1.05 eV (75% of those barriers' mean). Of 11 with no barrier, it gave a saddle in one. ", "Energies are electronic ones, extrapolated to no smearing, with no zero-point, thermal or entropy terms and no spin–orbit coupling. They hold for this slab and coverage, and the slab's size wasn't varied for this case.", "A lower adsorbed form may still lie nearby. ", "A surface that earlier steps prepared may not be in its lowest form. "], "doubts": ["Some of these results are doubtful; see the notes after them."], "reacting_bonds": {"mechanism_searched": "The reacting Sn atom gains F, and the O atom from which it parts gains H. The proton goes by way of H₂O, which takes it and gives up one of its own.", "site_and_mechanism": "by a relay", "bonds_to_form": ["Sn81–F116", "O118–H117", "O78–H119"], "bonds_to_break": ["F116–H117", "O118–H119", "Sn81–O78"], "bonds_free_to_break_or_stay": ["Sn81–O57", "Sn81–O85"]}, "outcome": "Two saddles were found on the path. The step's largest rise is from the adsorbed complex to the products apart.", "values": [{"quantity": "barrier, for a later part of the step", "definition": "The energy of saddle 2 less that of the adsorbed complex. It's the path's largest rise from a minimum to a later saddle. The path itself starts 0.29 eV above the latter, and no barrier between those two was calculated. Each method takes its own largest such value, among the sound states that it calculated, so in HSE06-D3(BJ), rev-vdW-DF2, RPBE and ωB97M-V on a cluster it's from the adsorbed complex to saddle 1.", "eV": {"r²SCAN+rVV10": 1.03, "HSE06-D3(BJ)": 1.28, "rev-vdW-DF2": 1.17, "RPBE": 1.61, "ωB97M-V on a cluster": 1.12}, "agreement": "The slab's 3 methods with dispersion span 0.25 eV, or 24% of r²SCAN+rVV10's value.", "zero_point_term_to_add_eV": {"r²SCAN+rVV10": 0.0}}, {"quantity": "saddle's energy from the gas, for a later part of the step", "definition": "The energy of saddle 2 less that of the reactants apart. It's negative where the saddle lies below the gas's level. Each method takes its own largest such value, among the sound states that it calculated, so in HSE06-D3(BJ), rev-vdW-DF2, RPBE and ωB97M-V on a cluster it's from the reactants apart to saddle 1.", "eV": {"r²SCAN+rVV10": -0.72, "HSE06-D3(BJ)": -0.31, "rev-vdW-DF2": -0.46, "RPBE": 0.64, "ωB97M-V on a cluster": -0.37}, "agreement": "The slab's 3 methods with dispersion agree on the sign, and span 0.41 eV, or 57% of r²SCAN+rVV10's value. RPBE, without dispersion, has the opposite sign to r²SCAN+rVV10.", "zero_point_term_to_add_eV": {"r²SCAN+rVV10": 0.17}}, {"quantity": "reverse barrier, for a part of the step, with further reactions", "definition": "The energy of saddle 2 less that of the path's end. It's the largest such rise on the way back from the path's end. Each method takes its own largest such value, among the sound states that it calculated, so in HSE06-D3(BJ), rev-vdW-DF2, RPBE and ωB97M-V on a cluster it's from the path's end to saddle 1. It isn't that of the equation as written, since other bonds have changed too (in the path's end, H113–O118 formed).", "eV": {"r²SCAN+rVV10": 0.54, "HSE06-D3(BJ)": 0.69, "rev-vdW-DF2": 0.64, "RPBE": 1.0, "ωB97M-V on a cluster": 0.59}, "agreement": "The slab's 3 methods with dispersion span 0.15 eV, or 28% of r²SCAN+rVV10's value.", "zero_point_term_to_add_eV": {"r²SCAN+rVV10": -0.02}}, {"quantity": "largest rise", "definition": "Each method's own largest rise from one state to a later one, between the reactants and the products, among the states that it calculated. In r²SCAN+rVV10 it's from the adsorbed complex to the products apart. In r²SCAN+rVV10 its surface after the step lies 0.16 eV above the lowest product found, so a better way to the gas may need up to that much less.", "eV": {"r²SCAN+rVV10": 2.96, "HSE06-D3(BJ)": 2.7, "rev-vdW-DF2": 2.52, "RPBE": 1.61, "ωB97M-V on a cluster": 2.71}, "agreement": "The slab's 3 methods with dispersion span 0.44 eV, or 15% of r²SCAN+rVV10's value.", "zero_point_term_to_add_eV": {"r²SCAN+rVV10": -0.12}}, {"quantity": "adsorption energy", "definition": "The energy of the adsorbed complex less that of the reactants apart. It's negative where the gas binds, and includes a proton's move to a base. Only places near the reacting sites were searched.", "eV": {"r²SCAN+rVV10": -1.75, "HSE06-D3(BJ)": -1.59, "rev-vdW-DF2": -1.63, "RPBE": -0.97, "ωB97M-V on a cluster": -1.49}, "agreement": "The slab's 3 methods with dispersion agree on the sign, and span 0.16 eV, or 9% of r²SCAN+rVV10's value. RPBE, without dispersion, has the same sign as r²SCAN+rVV10.", "zero_point_term_to_add_eV": {"r²SCAN+rVV10": 0.16}}, {"quantity": "reaction energy", "definition": "The energy of the products apart less that of the reactants apart. It's negative where the step releases energy. The surface after was relaxed from this path's end, and may not be in its lowest form.", "eV": {"r²SCAN+rVV10": 1.21, "HSE06-D3(BJ)": 1.11, "rev-vdW-DF2": 0.89, "RPBE": -0.06, "ωB97M-V on a cluster": 1.22}, "agreement": "The slab's 3 methods with dispersion agree on the sign, and span 0.32 eV, or 26% of r²SCAN+rVV10's value. RPBE, without dispersion, has the opposite sign to r²SCAN+rVV10.", "zero_point_term_to_add_eV": {"r²SCAN+rVV10": 0.04}}, {"quantity": "reaction energy to the lowest product found", "definition": "The same equation's energy, to the lowest product of a separate search over sites and conformers, which a learned potential proposed and DFT relaxed. No path to that product was calculated. This case's series take this value. Its route or site: by a relay. In it O57 is bonded to H115 and Si53; O78 is bonded to H119 and Si54; O85 is bonded to H113 and Si61; H119 is bonded to O78.", "eV": {"r²SCAN+rVV10": 1.05, "HSE06-D3(BJ)": 0.96, "rev-vdW-DF2": 0.73, "RPBE": -0.19}, "agreement": "The slab's 3 methods with dispersion agree on the sign, and span 0.32 eV, or 30% of r²SCAN+rVV10's value. RPBE, without dispersion, has the opposite sign to r²SCAN+rVV10."}, {"quantity": "reaction energy before anything leaves, with further reactions", "definition": "The energy of the path's end less that of the reactants apart. It isn't that of the equation as written, since other bonds have changed too (in the path's end, H113–O118 formed).", "eV": {"r²SCAN+rVV10": -1.26, "HSE06-D3(BJ)": -1.01, "rev-vdW-DF2": -1.1, "RPBE": -0.36, "ωB97M-V on a cluster": -0.96}, "agreement": "The slab's 3 methods with dispersion agree on the sign, and span 0.25 eV, or 20% of r²SCAN+rVV10's value. RPBE, without dispersion, has the same sign as r²SCAN+rVV10.", "zero_point_term_to_add_eV": {"r²SCAN+rVV10": 0.19}}, {"quantity": "desorption energy of what leaves, with further reactions", "definition": "The energy of the products apart less that of the path's end. It includes the surface's relaxation afterwards, and no barrier to it was searched for. In r²SCAN+rVV10 its surface after the step lies 0.16 eV above the lowest product found, so a better way to the gas may need up to that much less. It isn't that of the equation as written, since other bonds have changed too (in the path's end, H113–O118 formed).", "eV": {"r²SCAN+rVV10": 2.47, "HSE06-D3(BJ)": 2.12, "rev-vdW-DF2": 1.99, "RPBE": 0.29, "ωB97M-V on a cluster": 2.18}, "agreement": "The slab's 3 methods with dispersion agree on the sign, and span 0.48 eV, or 19% of r²SCAN+rVV10's value. RPBE, without dispersion, has the same sign as r²SCAN+rVV10.", "zero_point_term_to_add_eV": {"r²SCAN+rVV10": -0.15}}], "notes": ["In the adsorbed complex a proton is already shared or has passed to a base, and no other bond has changed. That is the lowest state found before the highest saddle.", "Where two minima follow each other on the path, the saddle between them wasn't located. They can differ in conformation or in bonding.", "No rate is given, since the barrier or the vibrations that were calculated don't support one."], "states": {"about": "All of these are r²SCAN+rVV10's, unless a key names another method. An atom's number is its place in the cell, and a bonded neighbour is any atom within about 1.3 times the sum of the covalent radii, which at a saddle can be a mere contact. Energies count from the surface before the step, with any arriving gas far away. An imaginary wavenumber is from DFT's curvature along a direction that the optimiser's model gave, so its size is roughly a lower limit. Stiff vibrations are the harmonic ones above 1300 cm⁻¹, of the atoms around the reacting bonds alone. A slab's gap and edges are those of the whole thin slab at its k-points, surface states and underside included, so they aren't the material's own. Where a molecule has no bound empty level, its LUMO is a state of its box. The dipole is the whole cell's, and is positive where its positive end is on top. Bader's charges are from VASP's smooth valence density, in basins that critic2 found, and in tests lay up to 0.23 e from those of our DFT code (about 6% of Si's, and 10% of H's). ", "in_order": [{"state": "the surface before the step", "is": "a minimum", "lengths_Å": {"Sn81–O78": 1.97, "Sn81–O57": 2.27, "Sn81–O85": 2.21}, "stiff_vibrations_per_cm": [3478, 3690], "bonded_neighbours_Å": {"O57": "H115 0.97, Si53 1.68, Sn81 2.27", "O78": "Si54 1.60, Sn81 1.97", "Sn81": "F111 1.91, F112 1.92, F114 1.97, O78 1.97, O85 2.21, O57 2.27", "O85": "H113 0.98, Si61 1.68, Sn81 2.21"}, "bader_charges_e": {"O57": -1.46, "O78": -1.49, "Sn81": 2.71, "O85": -1.45}, "gap_eV": {"r²SCAN+rVV10": 5.62, "HSE06-D3(BJ)": 6.84}, "band_edges_from_the_vacuum_eV": {"r²SCAN+rVV10": {"highest_filled": -8.69, "lowest_empty": -3.07}, "HSE06-D3(BJ)": {"highest_filled": -9.62, "lowest_empty": -2.78}}, "dipole_e_Å": -0.77, "angles_deg": {"Sn81–O78–Si54": 149}}, {"state": "the first arriving gas", "is": "a molecule of HF", "lengths_Å": {"F116–H117": 0.92}, "stiff_vibrations_per_cm": [4055], "bonded_neighbours_Å": {"F116": "H117 0.92", "H117": "F116 0.92"}, "bader_charges_e": {"F116": -0.77, "H117": 0.77}, "homo_lumo_gap_eV": {"r²SCAN+rVV10": 9.72, "HSE06-D3(BJ)": 10.73}}, {"state": "the second arriving gas", "is": "a molecule of H₂O", "lengths_Å": {"O118–H119": 0.96}, "stiff_vibrations_per_cm": [1629, 3778, 3882], "bonded_neighbours_Å": {"O118": "H119 0.96, H120 0.96", "H119": "O118 0.96"}, "bader_charges_e": {"O118": -1.25, "H119": 0.62}, "homo_lumo_gap_eV": {"r²SCAN+rVV10": 7.19, "HSE06-D3(BJ)": 7.95}}, {"state": "the adsorbed complex", "is": "a minimum off the path, the lowest that was found before the step's heavy atoms react, which may lie at another site", "energy_eV": -1.75, "lengths_Å": {"O118–H117": 1.1, "F116–H117": 1.28, "O118–H119": 1.0, "F116–H113": 1.36, "H119–F112": 1.57}, "bonded_neighbours_Å": {"F112": "Sn81 1.97", "H113": "O85 1.07", "F116": "none", "H117": "O118 1.10", "O118": "H120 0.99, H119 1.00, H117 1.10", "H119": "O118 1.00"}, "bader_charges_e": {"F112": -0.74, "H113": 0.7, "F116": -0.77, "H117": 0.7, "O118": -1.34, "H119": 0.73, "sum over the atoms from the gas": 0.03}, "gap_eV": {"r²SCAN+rVV10": 5.64, "HSE06-D3(BJ)": 6.86}, "dipole_e_Å": -0.5}, {"state": "the path's start", "is": "a minimum", "energy_eV": -1.46, "lengths_Å": {"Sn81–F116": 2.08, "O118–H117": 1.13, "O78–H119": 4.26, "F116–H117": 1.22, "O118–H119": 0.97, "Sn81–O78": 1.95, "Sn81–O57": 2.76, "Sn81–O85": 2.29}}, {"state": "saddle 1", "is": "a saddle", "energy_eV": -0.73, "lengths_Å": {"Sn81–F116": 2.0, "O118–H117": 1.0, "O78–H119": 1.17, "F116–H117": 1.56, "O118–H119": 1.28, "Sn81–O78": 2.13, "Sn81–O57": 2.31, "Sn81–O85": 2.43}, "angles_deg": {"H117–F116–Sn81": 100, "O78–Sn81–F116": 101, "O57–Sn81–F116": 138, "O85–Sn81–F116": 69, "F116–H117–O118": 146, "H119–O118–H117": 107, "O118–H119–O78": 165, "Sn81–O78–H119": 95}, "imaginary_wavenumber_per_cm": 350, "stiff_vibrations_per_cm": [1572, 1742, 3208, 3655, 3691, 3728], "bonded_neighbours_Å": {"O57": "H115 0.97, Si53 1.67, Sn81 2.31", "O78": "H119 1.17, Si54 1.67, Sn81 2.13", "Sn81": "F111 1.94, F114 1.95, F116 2.00, F112 2.03, O78 2.13, O57 2.31, O85 2.43", "O85": "H113 0.97, Si61 1.65, Sn81 2.43", "F116": "Sn81 2.00", "H117": "O118 1.00", "O118": "H120 0.97, H117 1.00", "H119": "O78 1.17"}, "bader_charges_e": {"O57": -1.45, "O78": -1.45, "Sn81": 2.72, "O85": -1.47, "F116": -0.73, "H117": 0.71, "O118": -1.29, "H119": 0.67}, "gap_eV": {"r²SCAN+rVV10": 5.0, "HSE06-D3(BJ)": 6.22}, "dipole_e_Å": -0.51}, {"state": "intermediate 1", "is": "a minimum", "energy_eV": -0.76, "lengths_Å": {"Sn81–F116": 1.99, "O118–H117": 0.98, "O78–H119": 1.03, "F116–H117": 1.73, "O118–H119": 1.56, "Sn81–O78": 2.19, "Sn81–O57": 2.28, "Sn81–O85": 2.38}}, {"state": "intermediate 2", "is": "a minimum", "energy_eV": -0.77, "lengths_Å": {"Sn81–F116": 1.96, "O118–H117": 0.97, "O78–H119": 0.97, "F116–H117": 1.8, "O118–H119": 2.71, "Sn81–O78": 2.33, "Sn81–O57": 2.31, "Sn81–O85": 2.26}}, {"state": "saddle 2", "is": "a saddle", "energy_eV": -0.72, "lengths_Å": {"Sn81–F116": 1.96, "O118–H117": 0.98, "O78–H119": 0.97, "F116–H117": 1.78, "O118–H119": 3.06, "Sn81–O78": 2.73, "Sn81–O57": 2.25, "Sn81–O85": 2.21}, "angles_deg": {"H117–F116–Sn81": 111, "O78–Sn81–F116": 118, "O57–Sn81–F116": 158, "O85–Sn81–F116": 84, "F116–H117–O118": 132, "H119–O118–H117": 125, "O118–H119–O78": 111, "Sn81–O78–H119": 112}, "stiff_vibrations_per_cm": [1522, 1596, 1895, 3536, 3613, 3616, 3715], "bonded_neighbours_Å": {"O57": "H115 0.97, Si53 1.68, Sn81 2.25", "O78": "H119 0.97, Si54 1.64", "Sn81": "F111 1.94, F116 1.96, F114 1.97, F112 1.98, O85 2.21, O57 2.25", "O85": "H113 1.08, Si61 1.67, Sn81 2.21", "F116": "Sn81 1.96", "H117": "O118 0.98", "O118": "H120 0.97, H117 0.98", "H119": "O78 0.97"}, "bader_charges_e": {"O57": -1.45, "O78": -1.48, "Sn81": 2.74, "O85": -1.46, "F116": -0.73, "H117": 0.71, "O118": -1.34, "H119": 0.69}, "gap_eV": {"r²SCAN+rVV10": 4.86, "HSE06-D3(BJ)": 6.08}, "dipole_e_Å": -0.51}, {"state": "the path's end", "is": "a minimum", "energy_eV": -1.26, "lengths_Å": {"Sn81–F116": 2.01, "O118–H117": 1.02, "O78–H119": 0.97, "F116–H117": 1.51, "O118–H119": 3.16, "Sn81–O78": 3.35, "Sn81–O57": 2.25, "Sn81–O85": 2.09}, "stiff_vibrations_per_cm": [1547, 1767, 2426, 2908, 3146, 3164, 3677], "bonded_neighbours_Å": {"O57": "H115 1.00, Si53 1.66, Sn81 2.25", "O78": "H119 0.97, Si54 1.62", "Sn81": "F112 1.95, F111 1.95, F114 1.97, F116 2.01, O85 2.09, O57 2.25", "O85": "Si61 1.64, Sn81 2.09", "F116": "Sn81 2.01", "H117": "O118 1.02", "O118": "H120 1.00, H117 1.02, H113 1.04", "H119": "O78 0.97"}, "bader_charges_e": {"O57": -1.48, "O78": -1.5, "Sn81": 2.73, "O85": -1.47, "F116": -0.75, "H117": 0.72, "O118": -1.34, "H119": 0.7}, "gap_eV": {"r²SCAN+rVV10": 5.43, "HSE06-D3(BJ)": 6.66}, "dipole_e_Å": -0.36, "other_bonds_since_the_reactants": "H113–O118 formed, and O85–H113 parted"}, {"state": "the surface after the step", "is": "a minimum", "lengths_Å": {"O78–H119": 0.97}, "stiff_vibrations_per_cm": [3635, 3702, 3821], "bonded_neighbours_Å": {"O57": "H115 0.97, Si53 1.62", "O78": "H119 0.97, Si54 1.63", "O85": "H113 0.96, Si61 1.65", "H119": "O78 0.97"}, "bader_charges_e": {"O57": -1.49, "O78": -1.52, "O85": -1.46, "H119": 0.71}, "gap_eV": {"r²SCAN+rVV10": 6.45, "HSE06-D3(BJ)": 7.47}, "band_edges_from_the_vacuum_eV": {"r²SCAN+rVV10": {"highest_filled": -8.07, "lowest_empty": -1.61}, "HSE06-D3(BJ)": {"highest_filled": -9.0, "lowest_empty": -1.54}}, "dipole_e_Å": -0.03}, {"state": "the first leaving gas", "is": "a molecule of H₂O", "lengths_Å": {"O118–H117": 0.96}, "stiff_vibrations_per_cm": [1635, 3779, 3882], "bonded_neighbours_Å": {"H117": "O118 0.96", "O118": "H120 0.96, H117 0.96"}, "bader_charges_e": {"H117": 0.63, "O118": -1.24}, "homo_lumo_gap_eV": {"r²SCAN+rVV10": 7.2, "HSE06-D3(BJ)": 7.96}}, {"state": "the second leaving gas", "is": "a molecule of SnF₄", "lengths_Å": {"Sn81–F116": 1.89}, "bonded_neighbours_Å": {"Sn81": "F112 1.89, F111 1.89, F116 1.89, F114 1.89", "F116": "Sn81 1.89"}, "bader_charges_e": {"Sn81": 2.67, "F116": -0.67}, "homo_lumo_gap_eV": {"r²SCAN+rVV10": 6.32, "HSE06-D3(BJ)": 7.86}}]}, "structures": {"about": "Positions in Å of the reacting groups and the atoms that hold them, with the vacuum along +z. The minima and saddles are r²SCAN+rVV10's. The slab is periodic in its plane, so two bonded atoms may be printed a cell apart.", "the path's start": "Si53 6.33 9.97 11.28; Si54 2.65 13.14 11.35; O57 5.32 11.23 11.52; Si61 7.48 14.05 11.79; O78 3.86 13.43 12.37; Sn81 4.68 12.51 13.89; O85 6.64 13.19 12.92; F111 6.12 11.82 14.97; F112 3.01 12.79 14.96; H113 7.20 12.69 13.54; F114 4.03 10.65 13.78; H115 5.47 11.98 10.93; F116 5.10 14.34 14.77; H117 4.23 15.08 15.20; O118 3.43 15.79 15.55; H119 3.61 16.65 15.14; H120 2.56 15.47 15.14", "saddle 1": "Si53 6.45 9.95 11.33; Si54 2.76 13.13 11.39; O57 5.43 11.22 11.69; Si61 7.54 14.08 11.80; O78 4.05 13.37 12.42; Sn81 4.82 11.95 13.80; O85 6.70 13.26 12.96; F111 6.27 10.81 14.40; F112 3.10 12.53 14.69; H113 7.12 13.29 13.83; F114 3.84 10.27 13.69; H115 5.57 11.99 11.12; F116 5.54 13.16 15.22; H117 4.88 14.51 14.80; O118 4.58 15.08 14.04; H119 4.22 14.30 13.11; H120 3.88 15.70 14.30", "saddle 2": "Si53 6.59 9.94 11.38; Si54 2.79 13.13 11.32; O57 5.63 11.19 11.96; Si61 7.54 14.05 11.87; O78 4.25 13.39 12.02; Sn81 5.34 11.94 14.06; O85 6.59 13.51 13.12; F111 6.89 10.82 14.43; F112 3.56 12.76 14.35; H113 6.31 14.33 13.78; F114 4.27 10.31 14.23; H115 5.33 11.90 11.36; F116 5.78 12.87 15.72; H117 5.72 14.64 15.49; O118 5.70 15.19 14.69; H119 4.60 14.29 11.98; H120 6.14 16.05 14.82", "the path's end": "Si53 6.52 9.85 11.38; Si54 2.64 13.05 11.22; O57 5.68 11.02 12.19; Si61 7.47 14.01 11.77; O78 3.93 12.91 12.19; Sn81 6.41 11.81 14.17; O85 6.46 13.52 12.96; F111 8.35 11.83 14.18; F112 4.49 11.81 14.52; H113 6.02 14.58 13.92; F114 6.47 9.96 14.84; H115 4.89 11.58 11.97; F116 6.54 13.02 15.77; H117 6.13 14.44 15.47; O118 5.79 15.12 14.78; H119 4.61 13.59 12.28; H120 6.28 15.98 14.73"}, "notes_on_the_results": {"doubts": ["At the path's start F116–H117 parted already. No saddle was located for that, and one may lie higher.", "By the path's end, H113–O118 formed, and O85–H113 parted too. The equation doesn't show that, and the energies include it.", "One of the potential's lowest adsorbed complexes reacted as DFT relaxed it, by this step or another, so there may be a way with no barrier."]}, "run_times": ["search for the lowest product with the learned potential PET-MAD and D3(BJ), 6 runs (113 to 120 atoms): 229 to 759 s each on 16 vCPUs (AMD EPYC, Intel Xeon).", "relaxations with the learned potential PET-MAD and D3(BJ) (115 atoms): 747 s on 8 vCPUs (AMD EPYC).", "search for the step's paths with the learned potential PET-MAD and D3(BJ) (120 atoms): 12,615 s on 16 vCPUs (AMD EPYC).", "starts for a second search with the learned potential PET-MAD and D3(BJ) (120 atoms): 510 s on 8 vCPUs (AMD EPYC).", "searches for saddles and their ends with a learned potential, and not DFT (120 atoms): 197 s on one shared H100.", "single points on a second search's paths with the learned potential PET-MAD and D3(BJ) (120 atoms): 248 s on 4 vCPUs (AMD EPYC).", "first guesses at the step's saddles with the learned potential PET-MAD and D3(BJ) (117 atoms): 324 s on 16 vCPUs (Intel Xeon).", "relaxations with a learned potential, and not DFT (112 atoms): 40 s on one shared H100.", "checks of the proposed structures with the learned potential PET-MAD and D3(BJ) (117 atoms): 46 s on 8 vCPUs (AMD EPYC).", "search for adsorbed complexes with the learned potential PET-MAD and D3(BJ), 2 runs (120 atoms): 924 to 1,074 s each on 16 vCPUs (AMD EPYC).", "single points of a molecule or a capped cluster in HSE06-D3(BJ), ωB97M-V, r²SCAN+rVV10, in a triple-zeta basis, in PySCF, 5 runs (21 to 26 atoms): 258 to 315 s each on 16 vCPUs (AMD EPYC, Intel Xeon).", "single points of a molecule or a capped cluster in HSE06-D3(BJ), ωB97M-V, r²SCAN+rVV10, in a triple-zeta basis, in PySCF, 5 runs (2 to 18 atoms): 10 to 101 s each on 8 vCPUs (AMD EPYC, Intel Xeon)."]}